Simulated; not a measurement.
{"formula": "Sr2Rh5As4", "space_group": "Fmmm", "property": "optical response and colour of a metal", "method": {"name": "r²SCAN", "program": "dft", "known_error": "In our tests on 21 metals, its reflectance near 633 nm missed the measured one by 4 percentage points in the median, but by 19 to 28 in copper, TiN and AuAl₂, and in an earlier test by 38 in VN."}, "notes": ["The spectrum is that of independent particles, without local fields or spin–orbit coupling. The free electrons' damping isn't calculated, but taken as 0.1 eV. The transitions between bands are smeared by 0.1 eV, and their lifetimes, which would smooth peaks and dips, are left out.", "A reflectance is a flat surface's at normal incidence, and the colour is that of its mirror reflection in daylight. They and ε are means over polarisations. The film is free-standing and has that mean ε, and the sunlight is AM1.5G. The sphere is far smaller than the wavelength, and a value for a range is a mean over photon energy.", "The lowest plasmon is taken as the first energy at which ε₁ rises through zero with an ε₂ under 2, or under 5 if that zero is sharp. The strongest peak of energy loss can lie far higher. Over 8 eV ε₁ often grazes zero, so the plasmon can be many eV wide, and another zero could have counted. Its energy hasn't been tested against measurement."], "values": {"unscreened_plasma_energy_of_free_electrons_eV": 3.19, "least_unscreened_plasma_energy_over_polarisations_eV": 1.99, "polarisation_of_plasmon_and_onset": "along c", "lowest_plasmon_eV": 16.85, "interband_onset_eV": null, "reflectance_percent": {"450 nm": 42, "550 nm": 46, "633 nm": 49, "650 nm": 49}, "permittivity_at_633_nm": {"ε1": -0.49, "ε2": 14}, "interband_ε2": {"0.5 eV": 78, "0.75 eV": 43, "1 eV": 30, "1.25 eV": 19, "1.5 eV": 13, "2 eV": 14, "3 eV": 11, "5 eV": 5.1}, "plasmonic_quality_−ε1/ε2_at_633_nm": 0.03, "colour_CIELAB": {"L*": 74, "a*": 1, "b*": 4, "C*": 4}, "sunlight_absorbed_by_an_opaque_piece_percent": 47, "daylight_through_a_10_nm_film_percent": 35, "width_of_hyperbolic_range_eV": 0.0, "absorption_of_a_small_sphere_in_water_um2_per_um3": {"400 to 700 nm": 18, "700 to 1350 nm": 7.2}, "mean_interband_ε2_from_800_to_2500_nm": 33}, "structure": {"cell": {"a": 5.641, "b": 10.253, "c": 14.544}, "sites": [["Sr", "8i", 0, 0, 0.3668], ["Rh", "4a", 0, 0, 0], ["Rh", "8e", 0.25, 0.25, 0], ["Rh", "8f", 0.25, 0.25, 0.25], ["As", "16m", 0, 0.1627, 0.1263]], "relaxed_in": "r²SCAN", "starting_structure": "a calculated one from the Alexandria database"}, "ground_state": {"method": "r²SCAN", "program": "dft", "energy_above_hull_meV_per_atom": 71, "magnetic_order": "none"}, "notes_on_the_results": {"notes": ["The free electrons' plasma energy is 3.19 eV (2.3 along a, 2.0 along b and 4.6 along c). The plasmon is given for light polarised along c, where the crystal conducts best. That polarisation's ε₁ first rises through zero at 5.03 eV, but with an ε₂ of 5.0 that is too damped to count as a plasmon. With such a loss a zero counts only if its width is under a fifth of its energy, and this one's width is 1.74 eV. The lowest zero that is sharp, or has little loss, is the plasmon at 16.85 eV.", "Up to 8 eV, the mean ε₂ of the transitions between bands has a local peak of 7.1 at 5.9 eV. For light polarised along c, the ε₂ of the transitions between bands is already over 1 at 0.3 eV, the lowest energy that is looked at, so no onset is given. A clear window, in which it stays under 1 just above the plasmon, is looked for only where the plasmon lies under 5 eV.", "At 633 nm, by axis, ε is 5.5 + 10i along a, 0.79 + 15i along b and −7.8 + 17i along c. Depending on the polarisation, it reflects 37% along a, 48% along b and 62% along c, a contrast of 25 points.", "The absorption of a small sphere of it in water has no strong, clear peak between 0.5 and 5 eV, but rises to 57 μm² per μm³ by 5 eV. The sphere's plasmon needs ε₁ near −3.5 and a small ε₂.", "From 1.26 eV to 5.02 eV, ε₁ is negative for one polarisation and positive for another, and that is the widest of several such stretches. But to count as hyperbolic it has to be larger in size than ε₂ in both, and no such range is 0.05 eV wide. Within that stretch it comes nearest at 1.60 eV, where ε is 2.1 + 9.5i along a, 6.9 + 14i along b and −10 + 16i along c."]}, "run_times": {"this_property": ["r²SCAN single point with independent-particle optics (11 atoms, 324 k-points, 181 bands, k·p interpolation between the k-points): 2.5 min on 4 vCPUs (AMD EPYC)."]}}